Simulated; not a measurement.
{"formula": "MnCo2", "space_group": "Cmcm", "property": "magnetic ground state among collinear orders", "method": {"name": "r²SCAN", "program": "dft", "known_error": "On metals of V to Ni other than oxides and halides in our tests, it told rightly whether a magnet has a net moment or is an antiferromagnet in 82 of 96, made strong magnets' net moments 14% too large on average, and gave moments to 13 of 22 that have no magnetic order. Its competing phases and elements may have used any of our builds. Put on one zero, their energies agreed within 0.13 meV per atom in nine of ten, but about one magnetic run in fifty ended in another state."}, "notes": ["The moments are spins alone, and a site's is that within a sphere whose radius is about 0.4 of its atom's shortest bond.", "A label such as Co1 counts that element's sites, in the structure's order.", "Moments that are too large can reverse the polarisation's sign, as they do in iron.", "r²SCAN puts the magnetic metals Cr, Fe and Co too low in energy beside many of their compounds, so one that has been made can seem unstable, most of all where that element is among its competing phases.", "In our tests r²SCAN made most magnetic metals' net moments too large, a few by over half. A weak moment can be several times too large, and even a large one may not be real.", "r²SCAN's large moments on Mn made several metals' volumes over 5% too large in our tests."], "caution": "Some of these results are doubtful; see the notes after them.", "values": {"magnetic_order": "ferromagnetic", "kind_of_order_is_decided_in_this_method": true, "net_moment_μB_per_formula_unit": 7.04, "magnetisation_T": 2.33, "site_moments_μB": {"Mn": 3.36, "Co1": 1.85, "Co2": 2.09}, "spin_polarisation_at_fermi_level_percent": -34, "list_of_orders": [{"order": "parallel spins", "energy_meV_per_magnetic_atom": 0}, {"order": "spins opposed in none of the Co1–Co2 pairs at 2.38 Å, none of the Co1–Mn pairs at 2.47 Å, none of the Co2–Co2 pairs at 2.47 Å, all of the Co1–Mn pairs at 2.52 Å and none of the Co2–Mn pairs at 2.55 Å", "energy_meV_per_magnetic_atom": 118}, {"order": "spins opposed in none of the Co1–Co2 pairs at 2.38 Å, half of the Co1–Mn pairs at 2.47 Å, half of the Co2–Co2 pairs at 2.47 Å, none of the Co1–Mn pairs at 2.52 Å and none of the Co2–Mn pairs at 2.55 Å", "energy_meV_per_magnetic_atom": 190}, {"order": "spins opposed in all of the Co1–Co2 pairs at 2.38 Å, none of the Co1–Mn pairs at 2.47 Å, none of the Co2–Co2 pairs at 2.47 Å, none of the Co1–Mn pairs at 2.52 Å and all of the Co2–Mn pairs at 2.55 Å", "energy_meV_per_magnetic_atom": 244}]}, "structure": {"cell": {"a": 2.848, "b": 12.211, "c": 4.041}, "sites": [["Mn", "4c", 0, 0.0811, 0.25], ["Co", "4c", 0, 0.4108, 0.25], ["Co", "4c", 0, 0.7544, 0.25]], "relaxed_in": "r²SCAN", "starting_structure": "a calculated one from the Alexandria database"}, "ground_state": {"method": "r²SCAN", "program": "dft", "energy_above_hull_meV_per_atom": 16}, "notes_on_the_results": {"notes": ["By their coarse meshes of k-points, the list's energies can be several meV off.", "The polarisation is averaged over about 0.1 eV, and is negative since it favours the minority spin.", "The crystal's relaxation moved far from the starting structure.", "The crystal lies 16 meV per atom above another structure of this formula, one from our own calculations in space group Cmmm.", "This is the lowest state found from 39 collinear starts. The list's distances and energies, per Mn or Co atom, are from rougher runs with fewer k-points, on the structure relaxed from parallel spins. With the two compared states relaxed and with the full k-points, the best other state lies 110 meV per Mn or Co atom higher. The list leaves out further states, from +196 up."]}}